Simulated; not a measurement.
{"material": "amorphous SiO₂/largely crystalline HfO₂ with an oxide layer of 50% Al and 50% B", "family": "dipole layers between amorphous silica and largely crystalline hafnia", "design": {"dopant": "Al", "codopant": "B", "share": 50}, "added_cations_1e14_per_cm2": {"Al": 3.63, "B": 3.63}, "method": "Learned potentials made this structure. NEP89 quenched the two films, and PET-MAD relaxed them, and then, with every mass set to 25 u, melted the middle of the stack at 5000 K, held it at 3200 K for 4.5 ps, cooled it to 1400 K in 9 ps and then to 100 K, and relaxed it. r²SCAN at 500 eV (PAW, Γ point, dipole correction) then relaxed it for up to 12 steps, towards 0.12 eV/Å. Atoms tagged 0 stayed where the potentials put them, and those tagged 2 moved as one body. The undoped stacks' and crystalline oxides' values were calculated beforehand in the DFT code, with the same PAW files. A threshold shift is the vacuum step of a blank, which is the same stack with a layer of HfO₂, less this stack's.", "check_against_measurements": "This method missed its check: for six elements, differences between mean shifts were 0.32 V off, where 0.25 was allowed and predicting no change gives 0.44. That supports a large change's direction, and not its size. The other quantities are unchecked. Measured with Al alone, in other stacks: +40 mV for each 10¹⁴/cm² (Suarez-Segovia et al., IEEE Electron Device Letters), and +0.12 V for 0.56 nm of its oxide (Zheng et al., IEEE Transactions on Electron Devices, 2022). No measured shift was compared for B.", "limits": "There is no silicon channel, gate metal or fixed charge, and the layer was put at the interface by hand. The potentials have no explicit long-range electrostatics. PET-MAD's energies favour large dipoles more than r²SCAN's do, so it probably exaggerates differences between layers. The slab's free faces can set its gap. The melt's height is fixed by an assumed volume for each oxide, which the added thickness mostly repeats.", "note": "This is one small glass. Its step scatters from glass to glass by 0.6 to 1.2 V, depending on the layer, so only the mean of many is a prediction. A state's shares are as the DFT code divides it among the atoms, and another division would give other shares.", "zero_of_the_shifts": "The blank only adds HfO₂ to HfO₂, which should shift nothing, yet its vacuum step lies 0.26 ± 0.05 V from that of the stack with no layer, for an unknown cause. So the zero of these shifts is unsure by about that much, and those from the blank were mostly more negative than the measured ones.", "threshold_shift_of_all_cells_V": {"mean": 0.003, "standard_error": 0.094, "cells": 128, "mean_from_the_stack_with_no_layer": 0.268}, "r2SCAN": {"vacuum_step_hafnia_less_silica_eV": 1.863, "slab_gap_eV": 2.107, "highest_filled_state_shares": {"O": 0.96, "Si": 0.0, "Hf": 0.04, "B": 0.0, "Al": 0.0}, "lowest_empty_state_shares": {"O": 0.65, "Si": 0.34, "Hf": 0.0, "B": 0.0, "Al": 0.0}, "threshold_shift_V": -3.862, "largest_force_left_eV_per_angstrom": 0.101, "dopants": {"Al": {"effective_coordination_number": 4.03, "oxygen_bond_angstrom": 1.796, "share_of_its_oxygens_on_Si": 0.21, "share_of_its_oxygens_on_Hf": 0.71}, "B": {"effective_coordination_number": 2.95, "oxygen_bond_angstrom": 1.373, "share_of_its_oxygens_on_Si": 0.17, "share_of_its_oxygens_on_Hf": 0.75}}, "Si_O_Si_bridges": 45, "oxygens_on_one_Si": 5, "O_O_bonds": 0}, "HSE06_on_that_structure": {"vacuum_step_hafnia_less_silica_eV": 1.817, "slab_gap_eV": 3.092}, "structure_from_the_learned_potentials": {"cell_angstrom": [10.5, 10.5, 28.0], "elements": "O O O O Si O O Si O O O Si O O Si O O Si O O O O O O O O O O Si O Si O Si O O Si O Si O O O O Si O Si O O Si O O Si Si Si O O Si O O O O O Si Si O Si Si O Si Si Si O O O O O O O O O O O Hf Hf O Hf Hf O O O O O O O O O O O O O Hf O Hf O Hf O O O Hf O O O O Hf O O O O O Hf O Hf O Hf Hf Hf Hf Hf Hf Hf Hf O O O Hf Hf O O Hf O O O Hf O Hf B O O O B O Al O Al O O B O B O Al O O O Al", "tags": "10111101010011110011001101001001100010001001010101010111000000010100100111211111222121211122212122222212121112221111221211211111212212222222111211111111111111111111", "positions_angstrom": [[1.287, 2.027, 9.518], [8.316, 8.392, 5.183], [4.428, 5.07, 12.117], [2.028, 0.59, 11.535], [2.441, 1.914, 10.666], [8.751, 5.006, 11.997], [6.318, 6.711, 5.005], [3.705, 3.693, 12.516], [1.421, 1.264, 5.258], [4.832, 2.551, 12.54], [6.534, 1.057, 5.684], [5.37, 5.598, 5.696], [4.043, 9.597, 9.817], [4.399, 5.274, 9.431], [8.668, 9.167, 11.229], [0.158, 3.244, 12.275], [9.181, 1.003, 5.325], [1.27, 0.757, 8.556], [7.916, 10.304, 12.041], [8.226, 2.373, 11.776], [0.269, 9.429, 5.459], [5.67, 9.144, 5.491], [8.354, 7.678, 11.796], [3.14, 7.43, 8.783], [2.613, 5.385, 7.3], [6.649, 5.847, 10.774], [7.86, 4.992, 7.861], [8.038, 2.604, 7.041], [5.055, 5.831, 10.838], [3.978, 0.631, 5.459], [2.709, 4.539, 5.915], [9.056, 6.275, 9.7], [3.447, 8.14, 10.213], [3.137, 3.019, 6.212], [5.168, 0.045, 7.757], [8.206, 8.943, 8.084], [1.345, 9.888, 9.338], [0.126, 0.5, 5.842], [1.202, 4.577, 5.323], [2.591, 0.856, 7.629], [2.69, 3.332, 11.3], [9.595, 8.329, 7.505], [6.825, 8.054, 5.766], [4.587, 7.373, 11.009], [2.78, 1.459, 6.128], [3.841, 1.628, 9.771], [8.992, 4.563, 5.521], [8.201, 6.225, 11.099], [10.44, 6.802, 5.531], [2.686, 3.646, 13.809], [10.389, 5.257, 6.004], [1.274, 9.724, 10.992], [3.793, 6.082, 8.14], [10.25, 9.536, 11.342], [9.441, 3.74, 9.803], [7.957, 1.199, 12.902], [3.939, 5.173, 5.028], [8.042, 10.459, 7.518], [7.034, 8.044, 7.395], [0.086, 0.824, 7.454], [4.993, 6.322, 7.097], [9.786, 8.22, 5.89], [7.77, 4.099, 6.511], [8.185, 9.104, 9.67], [9.235, 4.966, 8.73], [4.105, 0.345, 8.884], [6.305, 4.276, 5.853], [5.329, 0.082, 6.134], [9.3, 3.551, 11.465], [7.97, 1.132, 6.406], [10.423, 5.112, 7.638], [2.185, 8.404, 11.193], [4.391, 3.712, 19.426], [9.559, 3.433, 19.32], [5.847, 7.079, 22.941], [1.382, 9.431, 18.101], [8.147, 3.794, 15.324], [4.811, 2.526, 17.226], [7.925, 5.896, 16.813], [5.537, 7.429, 15.684], [8.609, 1.828, 21.179], [1.889, 8.824, 22.567], [4.476, 0.076, 21.468], [2.771, 4.711, 16.85], [9.723, 3.578, 21.468], [3.078, 5.217, 18.773], [5.888, 5.322, 20.985], [0.556, 5.447, 14.102], [10.147, 4.938, 17.485], [4.46, 7.084, 19.367], [8.289, 7.074, 22.994], [3.037, 0.075, 22.992], [3.36, 5.326, 21.18], [7.184, 3.757, 18.514], [0.596, 7.077, 22.939], [6.475, 1.239, 13.559], [5.847, 3.575, 22.943], [0.639, 8.824, 20.982], [3.037, 3.575, 22.995], [1.889, 5.325, 22.567], [8.288, 0.075, 22.992], [7.141, 8.824, 22.569], [7.411, 1.886, 16.69], [1.889, 1.823, 22.568], [9.155, 0.0, 19.385], [0.637, 5.326, 20.981], [0.366, 7.016, 16.206], [3.055, 8.81, 18.828], [3.864, 0.117, 19.321], [3.36, 1.827, 21.179], [8.611, 8.825, 21.178], [8.609, 5.326, 21.177], [9.565, 5.24, 15.545], [8.622, 9.035, 14.732], [2.987, 6.753, 14.889], [1.962, 6.949, 18.766], [8.288, 3.577, 22.995], [5.887, 1.817, 20.986], [7.663, 7.838, 16.027], [0.637, 1.816, 20.983], [3.517, 2.041, 18.76], [6.741, 0.393, 18.944], [7.14, 1.824, 22.57], [8.524, 5.289, 18.78], [3.498, 2.984, 15.768], [0.587, 3.162, 17.669], [8.187, 1.741, 18.679], [0.232, 7.862, 17.963], [4.474, 3.577, 21.472], [6.501, 3.688, 16.641], [3.037, 7.075, 22.993], [5.888, 8.823, 20.985], [3.96, 8.562, 17.092], [9.726, 0.076, 21.466], [7.14, 5.325, 22.57], [3.36, 8.825, 21.178], [0.597, 3.577, 22.937], [4.475, 7.077, 21.469], [5.847, 0.076, 22.941], [0.596, 0.076, 22.939], [0.2, 3.262, 15.38], [7.572, 9.181, 19.099], [8.996, 1.327, 14.105], [9.726, 7.076, 21.466], [5.213, 8.405, 16.649], [8.792, 8.586, 17.522], [6.328, 8.99, 17.182], [2.275, 1.992, 17.09], [5.239, 1.76, 13.61], [9.558, 6.968, 19.377], [4.248, 6.044, 15.829], [8.764, 6.798, 14.494], [8.932, 2.146, 15.63], [6.842, 6.864, 18.944], [5.043, 5.715, 17.657], [9.453, 8.058, 14.25], [0.238, 8.142, 13.841], [5.562, 6.54, 18.664], [1.957, 3.502, 19.115], [1.31, 6.974, 14.659], [9.746, 1.756, 17.255], [4.985, 4.451, 15.363], [4.399, 1.598, 14.646], [0.876, 3.778, 13.766]]}, "structure_after_r2SCAN": {"cell_angstrom": [10.5, 10.5, 28.0], "elements": "O O O O Si O O Si O O O Si O O Si O O Si O O O O O O O O O O Si O Si O Si O O Si O Si O O O O Si O Si O O Si O O Si Si Si O O Si O O O O O Si Si O Si Si O Si Si Si O O O O O O O O O O O Hf Hf O Hf Hf O O O O O O O O O O O O O Hf O Hf O Hf O O O Hf O O O O Hf O O O O O Hf O Hf O Hf Hf Hf Hf Hf Hf Hf Hf O O O Hf Hf O O Hf O O O Hf O Hf B O O O B O Al O Al O O B O B O Al O O O Al", "tags": "10111101010011110011001101001001100010001001010101010111000000010100100111211111222121211122212122222212121112221111221211211111212212222222111211111111111111111111", "positions_angstrom": [[1.27, 2.028, 9.513], [8.316, 8.392, 5.183], [4.613, 4.929, 12.052], [2.005, 0.592, 11.541], [2.422, 1.911, 10.668], [8.796, 5.003, 11.96], [6.318, 6.711, 5.005], [3.809, 3.6, 12.449], [1.421, 1.264, 5.258], [4.835, 2.367, 12.423], [6.534, 1.057, 5.684], [5.37, 5.598, 5.696], [4.164, 9.53, 9.85], [4.428, 5.246, 9.39], [8.668, 9.167, 11.214], [0.24, 3.237, 12.192], [9.181, 1.003, 5.325], [1.27, 0.757, 8.556], [7.97, 10.329, 12.021], [8.279, 2.372, 11.748], [0.269, 9.429, 5.459], [5.67, 9.144, 5.491], [8.355, 7.677, 11.763], [3.16, 7.425, 8.8], [2.613, 5.385, 7.3], [6.712, 5.848, 10.664], [7.86, 4.992, 7.861], [8.038, 2.604, 7.041], [5.124, 5.772, 10.794], [3.978, 0.631, 5.459], [2.709, 4.539, 5.915], [9.104, 6.286, 9.676], [3.491, 8.103, 10.248], [3.137, 3.019, 6.212], [5.168, 0.045, 7.757], [8.206, 8.943, 8.084], [1.429, 9.889, 9.328], [0.126, 0.5, 5.842], [1.202, 4.577, 5.323], [2.591, 0.856, 7.629], [2.743, 3.339, 11.24], [9.595, 8.329, 7.505], [6.825, 8.054, 5.766], [4.599, 7.285, 11.026], [2.78, 1.459, 6.128], [3.814, 1.576, 9.767], [8.992, 4.563, 5.521], [8.242, 6.222, 11.075], [10.44, 6.802, 5.531], [2.816, 3.627, 13.741], [10.389, 5.257, 6.004], [1.295, 9.707, 10.994], [3.793, 6.082, 8.14], [10.251, 9.517, 11.211], [9.44, 3.73, 9.772], [8.042, 1.214, 12.911], [3.939, 5.173, 5.028], [8.042, 10.459, 7.518], [7.034, 8.044, 7.395], [0.086, 0.824, 7.454], [4.993, 6.322, 7.097], [9.786, 8.22, 5.89], [7.77, 4.099, 6.511], [8.14, 9.099, 9.66], [9.235, 4.966, 8.73], [4.142, 0.289, 8.933], [6.305, 4.276, 5.853], [5.329, 0.082, 6.134], [9.349, 3.546, 11.448], [7.97, 1.132, 6.406], [10.423, 5.112, 7.638], [2.222, 8.404, 11.196], [4.721, 3.723, 19.357], [9.94, 3.5, 19.257], [6.236, 7.143, 22.85], [1.665, 9.455, 18.004], [8.35, 3.882, 15.266], [5.053, 2.663, 17.139], [8.211, 5.952, 16.771], [5.685, 7.322, 15.608], [8.999, 1.891, 21.088], [2.279, 8.888, 22.476], [4.865, 0.14, 21.377], [3.266, 5.04, 16.631], [10.112, 3.642, 21.377], [3.534, 5.331, 18.642], [6.277, 5.386, 20.894], [0.709, 5.46, 13.908], [10.472, 5.033, 17.398], [4.863, 7.146, 19.255], [8.678, 7.138, 22.902], [3.426, 0.139, 22.901], [3.75, 5.39, 21.089], [7.572, 3.812, 18.496], [0.985, 7.141, 22.848], [6.566, 1.255, 13.557], [6.236, 3.639, 22.852], [1.028, 8.888, 20.891], [3.426, 3.639, 22.904], [2.278, 5.389, 22.476], [8.677, 0.139, 22.901], [7.531, 8.888, 22.478], [7.584, 2.013, 16.663], [2.279, 1.887, 22.477], [9.474, 0.06, 19.298], [1.027, 5.39, 20.89], [0.695, 7.066, 15.998], [3.341, 8.872, 18.76], [4.144, 0.188, 19.206], [3.749, 1.89, 21.088], [9.001, 8.888, 21.087], [8.998, 5.39, 21.086], [9.804, 5.282, 15.477], [8.748, 9.043, 14.56], [3.175, 6.779, 14.381], [2.304, 6.99, 18.662], [8.677, 3.641, 22.904], [6.277, 1.881, 20.894], [7.876, 7.868, 15.968], [1.026, 1.88, 20.892], [3.786, 2.124, 18.697], [7.047, 0.338, 18.804], [7.529, 1.887, 22.478], [8.872, 5.363, 18.762], [3.752, 3.071, 15.714], [0.785, 3.218, 17.671], [8.396, 1.766, 18.625], [0.584, 7.857, 17.8], [4.864, 3.64, 21.381], [6.738, 3.887, 16.65], [3.426, 7.139, 22.902], [6.277, 8.887, 20.894], [4.12, 8.521, 16.967], [10.115, 0.14, 21.375], [7.529, 5.389, 22.479], [3.749, 8.889, 21.087], [0.986, 3.641, 22.846], [4.864, 7.141, 21.378], [6.237, 0.14, 22.85], [0.985, 0.14, 22.848], [0.367, 3.322, 15.292], [7.961, 9.175, 19.059], [9.112, 1.38, 14.071], [10.115, 7.14, 21.375], [5.379, 8.29, 16.588], [9.084, 8.6, 17.379], [6.498, 8.843, 17.153], [2.509, 2.141, 17.006], [5.3, 1.698, 13.568], [9.936, 7.059, 19.275], [4.334, 6.055, 15.427], [8.962, 6.807, 14.415], [9.082, 2.224, 15.608], [7.289, 6.926, 18.994], [5.614, 5.574, 17.794], [9.592, 8.066, 14.108], [0.353, 8.164, 13.611], [6.024, 6.52, 18.7], [2.308, 3.698, 18.926], [1.478, 7.005, 14.383], [9.943, 1.815, 17.184], [5.261, 4.496, 15.174], [4.47, 1.578, 14.608], [1.007, 3.778, 13.682]]}, "run_times": ["melt and quench of 2 cells with the learned potential PET-MAD, 64 runs (164 atoms): 2,103 to 6,297 s each on 4 vCPUs (AMD EPYC, Intel Xeon).", "r²SCAN relaxation, 128 runs (164 atoms): 118 to 925 s each on 16 vCPUs (AMD EPYC, Intel Xeon).", "HSE06 single point, 4 runs (164 atoms): 369 to 558 s each on 16 vCPUs (AMD EPYC)."]}